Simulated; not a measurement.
{"formula": "Ta4Nb5Au", "space_group": "P4/mmm", "property": "Mössbauer parameters", "of": {"nucleus": "197Au"}, "method": {"name": "r²SCAN", "program": "dft", "known_error": "Those of linear gold(I) were 11 to 38% too small, and those of square-planar gold(III) up to 1.9 mm/s off, most of all where the measured one is near zero."}, "notes": ["Spin–orbit coupling is left out, which can move the gradients at and beside Ta and Au. In our tests it moved some heavy elements' by next to nothing, and Bi's in Bi₂Se₃ by over half.", "The line was fitted to shifts from −1.47 to +2.45 mm/s, so one outside that range may be further off."], "structure": {"cell": {"a": 3.327, "c": 16.235}, "sites": [["Ta", "2g", 0, 0, 0.0998], ["Ta", "2g", 0, 0, 0.3026], ["Nb", "1c", 0.5, 0.5, 0], ["Nb", "2h", 0.5, 0.5, 0.204], ["Nb", "2h", 0.5, 0.5, 0.3981], ["Au", "1b", 0, 0, 0.5]], "relaxed_in": "r²SCAN", "starting_structure": "a calculated one from the Alexandria database"}, "values": {"sites": {"Au": {"isomer_shift_mm_per_s": null, "quadrupole_splitting_mm_per_s": -1.58, "Vzz_1e21_V_per_m2": -14.9, "asymmetry": 0, "Vzz_axis": "along c (towards a neighbouring Ta)"}}}, "ground_state": {"method": "r²SCAN", "program": "dft", "energy_above_hull_meV_per_atom": 47, "magnetic_order": "none"}, "notes_on_the_results": {"notes": ["The parameters are for atoms at rest. Velocities are for the γ ray of 77.3 keV. The splitting has the sign of eQVzz, for the ground level's tabulated quadrupole moment Q of +547 mb (Stone, IAEA, INDC(NDS)-0833, 2021).", "At Au the isomer shift comes out as +5.31 mm/s.", "By Löwdin's projections in the DFT code, Au's d orbitals hold 9.49 electrons, and dxy + dx²−y² − (dxz + dyz)/2 − dz² is +0.05, with z along the axis of Vzz. These counts move charge from anions to cations, so they compare only between sites with like neighbours, and to about 0.03 electron. A positive imbalance makes Vzz more positive, but uneven p orbitals, which aren't counted, often outweigh it.", "The isomer shift is against a source in Pt, from the density at the nucleus by a straight line that is fitted to the measured shifts of 12 sites. It misses those by nearly a fifth of their range, so the shift isn't given as a value."]}, "run_times": {"this_property": ["r²SCAN single point with electric field gradients (10 atoms, 2,352 k-points): 4.6 min on 4 vCPUs (Intel Xeon).", "r²SCAN single point with electric field gradients on a coarser k-mesh as a check (10 atoms, 1,024 k-points): 47 s on 4 vCPUs (Intel Xeon).", "r²SCAN single point (10 atoms, 484 k-points): 21 s on 4 vCPUs (AMD EPYC).", "Together these used 23 vCPU-minutes."]}}